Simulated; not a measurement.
{"formula": "MgAu7Al2", "space_group": "I4/mmm", "property": "optical response and colour of a metal", "method": {"name": "r²SCAN", "program": "dft", "known_error": "In our tests on 21 metals, its reflectance near 633 nm missed the measured one by 4 percentage points in the median, but by 19 to 28 in copper, TiN and AuAl₂, and in an earlier test by 38 in VN."}, "notes": ["The spectrum is that of independent particles, without local fields or spin–orbit coupling. The free electrons' damping isn't calculated, but taken as 0.1 eV. The transitions between bands are smeared by 0.1 eV, and their lifetimes, which would smooth peaks and dips, are left out.", "A reflectance is a flat surface's at normal incidence, and the colour is that of its mirror reflection in daylight. They and ε are means over polarisations. The film is free-standing and has that mean ε, and the sunlight is AM1.5G. The sphere is far smaller than the wavelength, and a value for a range is a mean over photon energy.", "r²SCAN puts the filled d bands of Au too high, so any transitions from them begin too low, in a true metal by some tenths of an eV.", "The lowest plasmon is taken as the first energy at which ε₁ rises through zero with an ε₂ under 2, or under 5 if that zero is sharp."], "structure": {"cell": {"a": 4.297, "c": 19.446}, "sites": [["Mg", "2a", 0, 0, 0], ["Au", "2b", 0, 0, 0.5], ["Au", "4d", 0, 0.5, 0.25], ["Au", "8g", 0, 0.5, 0.0989], ["Al", "4e", 0, 0, 0.3268]], "relaxed_in": "r²SCAN", "starting_structure": "a calculated one from the Alexandria database"}, "values": {"unscreened_plasma_energy_of_free_electrons_eV": 7.35, "least_unscreened_plasma_energy_over_polarisations_eV": 6.9, "polarisation_of_plasmon_and_onset": "none, as they are those of the mean ε", "lowest_plasmon_eV": null, "interband_onset_eV": null, "reflectance_percent": {"450 nm": 74, "550 nm": 81, "633 nm": 83, "650 nm": 83}, "permittivity_at_633_nm": {"ε1": -22, "ε2": 12}, "interband_ε2": {"0.5 eV": 47, "0.75 eV": 50, "1 eV": 67, "1.25 eV": 40, "1.5 eV": 23, "2 eV": 11, "3 eV": 5.6, "5 eV": 3.9}, "plasmonic_quality_−ε1/ε2_at_633_nm": 1.8, "colour_CIELAB": {"L*": 92, "a*": -1, "b*": 5, "C*": 5}, "sunlight_absorbed_by_an_opaque_piece_percent": 18, "daylight_through_a_10_nm_film_percent": 28, "width_of_hyperbolic_range_eV": 0.0, "absorption_of_a_small_sphere_in_water_um2_per_um3": {"400 to 700 nm": 16, "700 to 1350 nm": 1.7}, "mean_interband_ε2_from_800_to_2500_nm": 46}, "ground_state": {"method": "r²SCAN", "program": "dft", "energy_above_hull_meV_per_atom": 8, "magnetic_order": "none"}, "notes_on_the_results": {"notes": ["The free electrons' plasma energy is 7.35 eV (7.6 across c and 6.9 along c). The mean ε₁ first rises through zero at 7.16 eV, but with an ε₂ of 3.1 that is too damped to count as a plasmon. With such a loss a zero counts only if its width is under a fifth of its energy, and this one's width is more than that energy. The mean ε has no plasmon up to 22 eV.", "Up to 8 eV, the mean ε₂ of the transitions between bands has a local peak of 68 at 1.0 eV. It is already over 1 at 0.3 eV, the lowest energy that is looked at, so no onset is given.", "At 633 nm, depending on the polarisation, it reflects 82% across c and 84% along c, a contrast of 2 points.", "The absorption of a small sphere of it in water has no strong, clear peak between 0.5 and 5 eV, but rises to 100 μm² per μm³ by 5 eV. The sphere's plasmon needs ε₁ near −3.5 and a small ε₂.", "From 7.06 eV to 7.59 eV, ε₁ is negative for one polarisation and positive for another. But to count as hyperbolic it has to be larger in size than ε₂ in both, and no such range is 0.05 eV wide. Within that stretch it comes nearest at 7.32 eV, where ε is −0.25 + 3.1i across c and 0.38 + 2.8i along c."]}, "run_times": {"this_property": ["r²SCAN single point with independent-particle optics (10 atoms, 400 k-points, 200-point k-mesh for the optics, 132 bands, k·p interpolation between the k-points): 78 s on 4 vCPUs (AMD EPYC)."]}}